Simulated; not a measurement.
{"formula": "RbLiCl2", "space_group": "Cmcm", "property": "lattice thermal conductivity", "of": {"temperature_K": 600}, "method": {"name": "the phonons' Boltzmann equation with three-phonon, four-phonon and isotope scattering, and wave-like tunnelling between branches, on forces from r²SCAN+rVV10", "program": "The DFT code, phono3py 4.13 and FourPhonon 1.3, with our own scripts for the force constants", "known_error": "In our tests near 300 K, some in PBEsol, crystals that were too anharmonic for this method or had imaginary modes came out at 0.3 to 4 times the measured value."}, "notes": ["The crystal is taken as perfectly ordered, and any mixing of its elements on one kind of site, as in a solid solution, would usually lower the conductivity, and greatly if their masses differ widely.", "An element's sites are numbered in the order in which the structure lists them.", "Wavevectors q are in the reciprocal axes of the conventional cell. After ≡ comes the shortest equivalent one.", "The remaining notes are on the crystal's structure and ground state.", "The gap of a halide in r²SCAN+rVV10 is typically 25 to 35% too narrow, by our tests."], "caution": "Some of these results are doubtful; see the notes after them.", "structure": {"cell": {"a": 4.09, "b": 14.351, "c": 7.098}, "sites": [["Rb", "4c", 0, 0.3705, 0.25], ["Li", "4c", 0, 0.1046, 0.25], ["Cl", "4a", 0, 0, 0], ["Cl", "4c", 0, 0.6907, 0.25]], "relaxed_in": "r²SCAN+rVV10", "starting_structure": "a calculated one from the Materials Project"}, "values": {"conductivity_W_per_m_K": null}, "ground_state": {"method": "r²SCAN+rVV10", "program": "dft", "energy_above_hull_meV_per_atom": 0, "magnetic_order": "none"}, "notes_on_the_results": {"notes": ["The conductivity isn't settled, since in displacements as large as thermal motion's at 600 K the cubic forces are 42.2% of the harmonic ones, and we trust force constants of the lattice at rest only up to 30%. The fitted force constants give no imaginary phonon.", "Its phonons' widths are on average 23.5% of their frequencies, counting none as over 100%, where we trust this perturbation theory only up to 8%. Without four-phonon scattering, whose calculated rates are unsure once they are so high, the mean width would be 7.1%. The solution itself came to 0.41 W/(m K), as a mean over directions. That and the figures below may be far off, and count as no values. In our tests, crystals that were too anharmonic mostly came out at 0.4 to 0.9 times their measured conductivities, but CuI at 4 times. The force constants were fitted to the forces in 140 randomly displaced supercells, with Born charges found by perturbation theory with r²SCAN.", "By direction, the solution came to 0.46 W/(m K) along a, 0.36 along b and 0.42 along c.", "The heat capacity is 1.56 MJ/(m³ K). In displacements as large as classical thermal motion's, the cubic forces are 42% of the harmonic ones. The strongest bonds set that figure, which says little of a loosely held atom. Over all the modes, most of which carry little heat, the phonons' widths are on average 23.5% of their frequencies, and would be 7.1% without four-phonon scattering. Four-phonon collisions make 42% of the scattering of those that carry the heat.", "Half of the heat is carried by phonons below 56 cm⁻¹, and nine tenths below 182, in a spectrum that reaches 425 and whose widest gap runs from 216 to 305. Half is carried by free paths of over 0.86 nm, in modes that hold 3.4% of the heat capacity. Half is carried by phonons that are faster than 1.8 km/s, and half by those that live longer than 0.55 ps. These medians follow whichever modes still carry the heat, so more scattering can raise them.", "By frequency, in steps of 50 cm⁻¹ from zero, the shares of the heat are 48, 15, 19, 11, 1, 0 and 2%, with 4% above 350. By branch, counted from the lowest at each wavevector, the first 6 carry 21, 21, 7, 4, 3 and 1%, and the other 18 together 44%.", "These are the 8 modes with the largest shares of the heat on this mesh of 1,350 wavevectors, each with its number of equivalent wavevectors, its frequency, speed and lifetime, and their joint share: branch 1 at q = (1/15, 1/5, 0), ×4, 12 cm⁻¹, 1.8 km/s, 19 ps, 2.5%; branch 1 at q = (1/15, 1/5, 1/9), ×8, 15 cm⁻¹, 1.7 km/s, 11 ps, 2.4%; branch 3 at q = (0, 1/5, 0), ×2, 18 cm⁻¹, 3.8 km/s, 5.4 ps, 1.5%; branch 2 at q = (0, 0, 1/9), ×2, 11 cm⁻¹, 2.0 km/s, 15 ps, 1.5%; branch 2 at q = (0, 1/5, 1/9), ×4, 17 cm⁻¹, 2.5 km/s, 5.9 ps, 1.4%; branch 2 at q = (1/15, 1/5, 1/9), ×8, 20 cm⁻¹, 2.4 km/s, 2.9 ps, 1.2%; branch 1 at q = (1/15, 0, 1/9), ×4, 17 cm⁻¹, 2.5 km/s, 4.3 ps, 1.1%; branch 1 at q = (1/15, 0, 0), ×2, 11 cm⁻¹, 2.0 km/s, 11 ps, 1.1%. The modes nearest Γ also stand for the longer waves that the mesh misses, so their shares, and those of the lowest frequencies, depend on the mesh. The four-phonon rates are sampled at random, so the lifetime and share of a mode that is scattered mostly that way can be far off.", "It would be 88% higher without four-phonon scattering, 1% higher with one isotope of each element, and the same by relaxation times, which treat every collision as resisting the flow. The rise without four-phonon scattering is more than those collisions' share suggests, partly since it rests on modes with little other scattering, which are sampled coarsely. Tunnelling between modes gives 44% of it, or 0.18 W/(m K), which is left out of the shares of the heat above. Our own correction for the longest sound waves, which phono3py's mesh samples poorly, gives 5% of the conductivity. In grains of 100 nm, whose walls scatter every phonon, it is 0.40 W/(m K), or 98% as much. Of the heat in those grains, tunnelling aside, half is carried below 62 cm⁻¹ and nine tenths below 188, and the lowest three branches carry 46%. With the bulk crystal's tunnelling, the conductivity within such a grain is 0.45 W/(m K) along a, 0.35 along b and 0.41 along c. Tunnelling isn't calculated again for the mean values without four-phonon scattering, with one isotope of each element and in grains, but is held at 0.18 W/(m K).", "By the fitted force constants, the lowest optical mode at Γ is 32 cm⁻¹, moving the atoms mostly along c, with 74% of its kinetic energy on Cl (59% on Cl2 and 15% on Cl1) and 25% on Rb; and the lowest mode of the waves that double the cell, at the zone-boundary point q = (1, 0, 0) ≡ (0, 1, 0), is 19 cm⁻¹, moving the atoms mostly along c, with 73% of its kinetic energy on Rb and 24% on Cl (24% on Cl1). Under 40 cm⁻¹ the fit can be off by tens of cm⁻¹, and can hide a weak instability.", "At 600 K its phonons are strongly damped. Heat then also shifts their frequencies, which is left out, and can change the value by a third or more.", "A separate calculation of its harmonic spectrum, by frozen waves, found no imaginary mode at its own wavevectors."]}, "run_times": {"this_property": ["Drawing of randomly displaced supercells: 1 s on 4 vCPUs (AMD EPYC).", "r²SCAN+rVV10 single point, 104 runs: from 9 s (24 atoms, 2×2×2 k-mesh) to 33 s (40 atoms, 4 k-points) on 4 vCPUs (AMD EPYC), summing to 28 min.", "r²SCAN+rVV10 single point, 40 runs: from 7 s (32 atoms, 2×2×2 k-mesh) to 20 s (40 atoms, 2×2×2 k-mesh) on 16 vCPUs (AMD EPYC), summing to 6.6 min.", "r²SCAN DFPT permittivity and Born charges with their ground state (8 atoms, 48 k-points, further k-points of its own for the field's response): 15 s on 4 vCPUs (AMD EPYC).", "phono3py and FourPhonon, phonon Boltzmann transport with three-phonon scattering and randomly sampled four-phonon processes, after a fit of force constants to given forces (8 atoms, 1,350 three-phonon q-points): 3.0 min on 16 vCPUs (AMD EPYC).", "Together these used 4.4 vCPU-hours."]}}